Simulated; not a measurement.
{"formula": "MnAl", "space_group": "P4/nmm", "property": "relaxed structure and formation energy", "method": {"name": "r²SCAN", "program": "dft", "known_error": "On magnetic metals in our tests, it missed measured formation enthalpies by 0.08 eV per atom and volumes by 2% on average. Its competing phases and elements may have used any of our builds. Put on one zero, their energies agreed within 0.13 meV per atom in nine of ten, but about one magnetic run in fifty ended in another state."}, "notes": ["A learned potential took the relaxation's first steps, and DFT finished it. No distortion of lower symmetry was looked for, except any that an order of spins or orbitals brings, so the crystal may be unstable against one.", "The hull is built from a list of measured and predicted phases of these elements, in the same method. Most of those were relaxed by a learned potential and then loosely by DFT, which in a few left the potential's cell as it was.", "In our tests the cohesive energies of 22 transition metals missed by 0.4 eV per atom on average, and a compound carries its elements' errors in proportion.", "The states at the Fermi level are averaged over about 0.1 eV.", "The formation energy is relative to antiferromagnetic δ-Mn (lower in r²SCAN than its usual form) and fcc Al.", "r²SCAN can give a metal moments that are too large, or that the real one lacks, and can choose the wrong order.", "r²SCAN's large moments on Mn made several metals' volumes over 5% too large in our tests."], "caution": "Some of these results are doubtful; see the notes after them.", "structure": {"origin_choice": 2, "cell": {"a": 3.153, "c": 5.702}, "sites": [["Mn", "2c", 0.25, 0.25, 0.1204], ["Al", "2c", 0.25, 0.25, 0.6392]], "relaxed_in": "r²SCAN", "before_relaxation": {"source": "a calculated one from the Alexandria database", "space_group": "P4/nmm", "origin_choice": 2, "cell": {"a": 2.909, "c": 5.864}, "sites": [["Mn", "2c", 0.25, 0.25, 0.1177], ["Al", "2c", 0.25, 0.25, 0.6518]]}}, "values": {"formation_energy_eV_per_atom": -0.155, "energy_above_hull_meV_per_atom": 169, "cohesive_energy_eV_per_atom": 3.57, "band_gap_eV": 0.0, "states_at_fermi_level_per_eV_per_atom": 0.4, "unenhanced_sommerfeld_coefficient_mJ_per_K2_per_mol_of_atoms": 0.94, "density_g_per_cm3": 4.8, "volume_Å3_per_atom": 14.17, "magnetic_order": "antiferromagnetic", "kind_of_order_is_decided_in_this_method": true, "net_moment_μB_per_formula_unit": 0.0, "dimensions_of_bonding": 3, "is_polar": false, "nearest_neighbours_Å": {"Mn–Al": 2.62}, "neighbours": {"Mn": "6 Al (4 at 2.62, 1 at 2.74 and 1 at 2.96 Å) and 4 Mn at 2.62 Å", "Al": "6 Mn (4 at 2.62, 1 at 2.74 and 1 at 2.96 Å) and 4 Al at 2.74 Å"}, "lowest_mixture_of_other_formulas": [{"formula": "Mn3Al5", "space_group": "I4/mmm", "share_of_atoms": 0.5, "formation_energy_eV_per_atom": -0.283, "structure_is_from": "Alexandria"}, {"formula": "Mn5Al3", "space_group": "Cmmm", "share_of_atoms": 0.5, "formation_energy_eV_per_atom": -0.234, "structure_is_by_analogy": true}], "energy_above_that_mixture_meV_per_atom": 103}, "measured": ["Measured on MnAl (τ (L1_0), P4/mmm): density 5.2 g/cm³.", "Measured on MnAl (phase not stated): formation enthalpy -43.4 kJ/mol.", "Measured on MnAl (phase not stated): formation enthalpy -43.4 kJ/mol, or -0.225 eV/atom."], "notes_on_the_results": {"notes": ["The crystal lies 169 meV per atom above another structure of this formula, one from the Materials Project in space group P4/mmm. That structure has a formation energy of −0.324 eV per atom and 13.9 Å³ per atom, and is listed with 2 atoms in its primitive cell. On its own mesh of k-points, that structure's gap is zero in r²SCAN.", "In its magnetic order, a distortion strains the crystal by up to 1.3% and shifts atoms by up to 0.05 Å, which is averaged out in the structure that is given."]}, "run_times": {"relaxation_and_ground_state": ["The learned potential PET-OMat, first guess at the structure, which DFT may not use (4 atoms): 5 s on 4 vCPUs (AMD EPYC).", "r²SCAN single point, 24 runs (spin-polarised): from 7 s (4 atoms, 192 k-points) to 15 s (8 atoms, 400 k-points, light settings) on 4 vCPUs (Intel Xeon), summing to 4.0 min.", "r²SCAN single point, 9 runs (spin-polarised): from 4 s (8 atoms, 400 k-points, light settings) to 12 s (16 atoms, 216 k-points, light settings) on 16 vCPUs, summing to 73 s.", "r²SCAN relaxation, 3 runs (4 atoms, spin-polarised): from 18 s (640 k-points, 6 steps) to 39 s (810 k-points, 14 steps) on 4 vCPUs (Intel Xeon), summing to 81 s.", "r²SCAN relaxation, 4 runs (spin-polarised): from 9 s (8 atoms, 324 k-points, 2 steps) to 23 s (4 atoms, 3,468 k-points, 5 steps) on 16 vCPUs (Intel Xeon), summing to 58 s.", "r²SCAN single point with band energies (8 atoms, 792 k-points, bands at 547 k-points, spin-polarised): 23 s on 16 vCPUs (Intel Xeon).", "Together these used 63 vCPU-minutes."]}}